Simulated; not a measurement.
{"formula": "C6H6N6O3", "space_group": "P2_1/m", "property": "refractive index and optical absorption", "method": {"name": "r²SCAN+rVV10 by independent particles, moved to HSE06's gap, without excitons, local fields, phonons or spin–orbit coupling", "program": "dft", "known_error": "In our tests on three crystals of molecules or rare-gas atoms the refractive index was 6 to 9% too high, partly because their relaxed cells are denser than the measured ones."}, "notes": ["Local fields, which are strong in a molecule or a molecular ion, would lower the index most along its bonds, and can halve the birefringence, though they hardly changed a carbonate's.", "The onsets rest on HSE06's gap, which is too narrow in such crystals, and leave out excitons, which lower a real edge and so take back much of that error, or reverse it. In our two tests, that gap lay 0.3 and 0.4 eV above the measured edge of absorption.", "The remaining notes are on the crystal's structure and ground state.", "In a crystal of molecules, the gap in r²SCAN+rVV10 was typically 35 to 45% narrower than by G₀W₀ in our tests."], "caution": "The crystal's structure or ground state is in some doubt; see the notes after the results.", "values": {"refractive_index_at_long_wavelengths": 1.8, "electronic_permittivity": 3.25, "refractive_index_at_589_nm": 1.88, "refractive_index_at_589_nm_by_polarisation": {"along b": 1.49, "along a": 1.93, "perpendicular to the ab plane": 2.15}, "birefringence_at_long_wavelengths": 0.53, "birefringence_at_589_nm": 0.651, "abbe_number": 12, "onset_of_direct_absorption_at_1_per_μm_eV": 3.38, "onset_above_band_gap_eV": 0.11, "onset_of_direct_absorption_at_10_per_μm_eV": 3.6, "direct_absorption_at_589_nm_per_μm": 0, "efficiency_of_an_ideal_solar_cell_0.5_μm_thick_by_direct_absorption_percent": 1.8}, "structure": {"cell": {"a": 6.769, "b": 5.92, "c": 10.765, "beta": 105.53}, "sites": [["C", "2e", 0.0469, 0.25, 0.2031], ["C", "2e", 0.1762, 0.25, 0.5462], ["C", "2e", 0.3571, 0.25, 0.6528], ["C", "2e", 0.5731, 0.25, 0.6485], ["C", "2e", 0.6599, 0.25, 0.066], ["C", "2e", 0.8845, 0.25, 0.0873], ["H", "2e", 0.5838, 0.25, 0.9633], ["H", "2e", 0.6764, 0.25, 0.7454], ["H", "4f", 0.3868, 0.6018, 0.8888], ["H", "4f", 0.3951, 0.6014, 0.4029], ["O", "2e", 0.0869, 0.25, 0.721], ["O", "2e", 0.1803, 0.25, 0.0483], ["O", "2e", 0.8464, 0.25, 0.3421], ["N", "2e", 0.0119, 0.25, 0.5899], ["N", "2e", 0.0244, 0.25, 0.3314], ["N", "2e", 0.1921, 0.25, 0.4221], ["N", "2e", 0.2251, 0.25, 0.1783], ["N", "2e", 0.3, 0.25, 0.7586], ["N", "2e", 0.9707, 0.25, 0.9924]], "relaxed_in": "r²SCAN+rVV10", "starting_structure": "a measured one from the Crystallography Open Database"}, "ground_state": {"method": "r²SCAN+rVV10", "program": "dft", "energy_above_hull_meV_per_atom": 592, "magnetic_order": "none"}, "notes_on_the_results": {"notes": ["Every transition is moved up by 0.86 eV, which makes the least direct gap 3.28 eV, as in HSE06. That is also its band gap, to within 0.02 eV.", "The transition across r²SCAN+rVV10's least direct gap, at Γ, is forbidden or nearly so: its Kane energy 2|p|²/m is under 0.01 eV. The first transition at that point whose mean Kane energy is 1 eV or more lies 0.50 eV higher.", "Some polarisation reaches 1 per μm at 3.33 eV, and at 3.63 eV all of them do, a spread of 0.30 eV. The first polarisation lies at 49° from c and the last at 23° from a, 80° apart.", "Up to 10 eV, the mean ε₂, smoothed by 0.1 eV, has 6 peaks, of which the lowest in energy and the most prominent are 6.2 at 3.7 eV, 2.8 at 6.1 eV, 2.2 at 6.9 eV and 2.5 at 9.5 eV.", "The remaining notes are on the crystal's structure and ground state.", "Its volume ends 8% smaller than in the measured structure from which it began. The calculation leaves out thermal and zero-point expansion.", "Another structure of this formula, one from the Materials Project in space group Pnma, made of separate C₂H₂ON₂ molecules, lies 335 meV per atom below the crystal."]}, "run_times": {"this_property": ["HSE06 single point with band energies (42 atoms, 24 k-points, bands at 4 k-points): 30 s on 16 vCPUs (AMD EPYC).", "r²SCAN+rVV10 single point with independent-particle optics (42 atoms, 48 k-points, 180 bands, k·p interpolation between the k-points): 29 s on 16 vCPUs (AMD EPYC).", "r²SCAN+rVV10 single point with independent-particle optics (42 atoms, 48 k-points, 1 k-point for the optics, 55 empty bands): 23 s on 16 vCPUs (AMD EPYC).", "Together these used 22 vCPU-minutes."]}}